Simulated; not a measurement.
{"formula": "Ca2LaAg6", "space_group": "P6/mmm", "property": "electric field gradients and quadrupole couplings", "method": {"name": "r²SCAN", "program": "dft", "known_error": "In our tests on 74 crystals, 83 quadrupole couplings of various elements lay typically 10% from the measured ones, and within 25% four times in five, though small ones can be far off."}, "notes": ["The gradients are for atoms at rest. Vzz is the tensor's principal value of largest size. A coupling is the size of eQVzz/h, for the isotope's tabulated quadrupole moment Q (Stone, IAEA, INDC(NDS)-0833, 2021)."], "caution": "Some of these results are doubtful; see the notes after them.", "values": {"sites": {"Ca": {"Vzz_1e21_V_per_m2": 0.12, "asymmetry": 0.0, "isotope": "43Ca", "quadrupole_coupling_size_MHz": 0.121, "highest_NQR_line_MHz": 0.026}, "La": {"Vzz_1e21_V_per_m2": 3.11, "asymmetry": 0.0, "Vzz_axis": "along c (towards a neighbouring La)", "isotope": "139La", "quadrupole_coupling_size_MHz": 15.5, "highest_NQR_line_MHz": 3.31}, "Ag": {"Vzz_1e21_V_per_m2": 8.63, "asymmetry": 0.01}}}, "structure": {"cell": {"a": 8.226, "c": 3.669}, "sites": [["Ca", "2c", "1/3", "2/3", 0], ["La", "1a", 0, 0, 0], ["Ag", "6k", 0.3351, 0, 0.5]], "relaxed_in": "r²SCAN", "starting_structure": "a calculated one from the Alexandria database"}, "ground_state": {"method": "r²SCAN", "program": "dft", "energy_above_hull_meV_per_atom": 29, "magnetic_order": "none"}, "notes_on_the_results": {"notes": ["At Ca and Ag, a coarser mesh of k-points may change the gradient by up to a quarter, or by 0.04 × 10²¹ V/m² where it is small."]}, "run_times": {"this_property": ["r²SCAN single point with electric field gradients (9 atoms, 2,200 k-points): 16 s on 16 vCPUs (AMD EPYC).", "r²SCAN single point with electric field gradients (9 atoms, 1,088 k-points): 25 s on 4 vCPUs (AMD EPYC).", "Together these used 5.9 vCPU-minutes."]}}